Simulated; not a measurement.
{"formula": "GaAl2Sb3", "space_group": "Cc", "property": "Mössbauer parameters", "of": {"nucleus": "121Sb"}, "method": {"name": "r²SCAN+rVV10", "program": "dft", "known_error": "In our tests its isomer shifts missed 16 measured ones by 0.5 mm/s on average, and its quadrupole couplings missed 83 measured ones of various elements, three of them Sb's, by 10% in the median."}, "notes": ["The parameters are for atoms at rest. Velocities are for the γ ray of 37.13 keV. The coupling is eQVzz, for the ground level's tabulated quadrupole moment Q of −543 mb (Stone, IAEA, INDC(NDS)-0833, 2021). A site's number counts its element's sites in the structure's order.", "The isomer shift is against InSb, from the density at the nucleus by a straight line that is fitted to the measured shifts of 16 sites. In our tests that line put InSb itself at +0.47 mm/s, and not at zero. How well it ranks similar crystals hasn't been tested.", "Spin–orbit coupling is left out, which can move the gradients at and beside Sb. In our tests it moved some heavy elements' by next to nothing, and Bi's in Bi₂Se₃ by over half.", "Where the asymmetry is near 1, the signs and Vzz's axis say little.", "The remaining notes are on the crystal's structure and ground state.", "The gap in r²SCAN+rVV10 is typically 20 to 30% too narrow, by our tests.", "With spin–orbit coupling a gap in r²SCAN+rVV10 is usually too narrow, so it needn't be nearer the real one than the gap without."], "structure": {"cell": {"a": 7.518, "b": 13.024, "c": 7.519, "beta": 109.38}, "sites": [["Ga", "4a", 0, 0.0828, 0], ["Al", "4a", -0.0003, 0.2496, 0.5], ["Al", "4a", 0.0005, 0.4165, 1.0003], ["Sb", "4a", 0.1244, 0.0826, 0.3736], ["Sb", "4a", 0.1244, 0.2489, 0.8752], ["Sb", "4a", 0.1266, 0.4166, 0.3756]], "relaxed_in": "r²SCAN+rVV10", "starting_structure": "a calculated one from the Alexandria database"}, "values": {"sites": {"Sb1": {"isomer_shift_mm_per_s": 1.11, "quadrupole_coupling_mm_per_s": 2.6, "Vzz_1e21_V_per_m2": -5.93, "asymmetry": 0.96, "Vzz_axis": "at 89° to its shortest bond (to Ga)"}, "Sb2": {"isomer_shift_mm_per_s": 1.29, "quadrupole_coupling_mm_per_s": -2.57, "Vzz_1e21_V_per_m2": 5.86, "asymmetry": 0.05, "Vzz_axis": "towards a neighbouring Ga"}, "Sb3": {"isomer_shift_mm_per_s": 1.29, "quadrupole_coupling_mm_per_s": -2.56, "Vzz_1e21_V_per_m2": 5.83, "asymmetry": 0.04, "Vzz_axis": "towards a neighbouring Ga"}}, "mean_isomer_shift_mm_per_s": 1.23}, "ground_state": {"method": "r²SCAN+rVV10", "program": "dft", "energy_above_hull_meV_per_atom": 3, "magnetic_order": "none"}, "notes_on_the_results": {"notes": ["By Löwdin's projections, Sb1's valence shell holds 1.41 s and 3.49 p electrons, of which the p orbital along the axis of Vzz holds 1.20 electrons, and the two across it 1.15 each on average; Sb2's valence shell holds 1.41 s and 3.57 p electrons, of which the p orbital along the axis of Vzz holds 1.15 electrons, and the two across it 1.21 each on average; Sb3's valence shell holds 1.41 s and 3.57 p electrons, of which the p orbital along the axis of Vzz holds 1.15 electrons, and the two across it 1.21 each on average. These counts move charge from anions to cations, so they compare only between sites with like neighbours, and to about 0.03 electron. In our tests an imbalance of under 0.2 electron followed the gradient poorly. In a few test crystals an s electron was worth about −19 mm/s of shift, and a p electron +1."]}, "run_times": {"this_property": ["r²SCAN+rVV10 single point with electric field gradients (12 atoms, 5×5×5 k-mesh): 11 s on 16 vCPUs (AMD EPYC).", "r²SCAN+rVV10 single point (12 atoms, 5×5×5 k-mesh): 13 s on 16 vCPUs (AMD EPYC).", "Together these used 6.4 vCPU-minutes."]}}